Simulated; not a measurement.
{"material": "amorphous SiO₂/largely crystalline HfO₂ with an oxide layer of 75% Na and 25% Dy", "family": "dipole layers between amorphous silica and largely crystalline hafnia", "design": {"dopant": "Na", "codopant": "Dy", "share": 25}, "added_cations_1e14_per_cm2": {"Dy": 1.81, "Na": 5.44}, "method": "Learned potentials made this structure. NEP89 quenched the two films, and PET-MAD relaxed them, and then, with every mass set to 25 u, melted the middle of the stack at 5000 K, held it at 3200 K for 4.5 ps, cooled it to 1400 K in 9 ps and then to 100 K, and relaxed it. r²SCAN in our DFT code at 500 eV (PAW, Γ point, dipole correction) then relaxed it for up to 12 steps, towards 0.12 eV/Å. Atoms tagged 0 stayed where the potentials put them, and those tagged 2 moved as one body. The undoped stacks' and crystalline oxides' values were calculated beforehand in our DFT code, with the same PAW files. A threshold shift is the vacuum step of a blank, which is the same stack with a layer of HfO₂, less this stack's. The learned potential is poor for open 4f shells, so it melted Y in place of Dy, and only the DFT relaxation tells the two apart. There Dy is trivalent, with its 4f electrons held in the core, so their levels are left out of the gap.", "check_against_measurements": "This method missed its check: for six elements, differences between mean shifts were 0.32 V off, where 0.25 was allowed and predicting no change gives 0.44. That supports a large change's direction, and not its size. The other quantities are unchecked. Measured with Dy alone, in other stacks: about −0.25 V from a 1 nm cap, of which an unknown share reached the interface (Van Elshocht et al., Journal of Vacuum Science and Technology B 27, 209, 2009). No measured shift was compared for Na.", "limits": "There is no silicon channel, gate metal or fixed charge, and the layer was put at the interface by hand. The potentials have no explicit long-range electrostatics. PET-MAD's energies favour large dipoles more than r²SCAN's do, so it probably exaggerates differences between layers. The slab's free faces can set its gap. The melt's height is fixed by an assumed volume for each oxide, which the added thickness mostly repeats.", "note": "This is one small glass. Its step scatters from glass to glass by 0.6 to 1.2 V, depending on the layer, so only the mean of many is a prediction. A state's shares are as our DFT code divides it among the atoms, and another division would give other shares.", "caution": "Some of these results are doubtful; see the notes after them.", "zero_of_the_shifts": "The blank only adds HfO₂ to HfO₂, which should shift nothing, yet its vacuum step lies 0.26 ± 0.05 V from that of the stack with no layer, for an unknown cause. So the zero of these shifts is unsure by about that much, and those from the blank were mostly more negative than the measured ones.", "threshold_shift_of_all_cells_V": {"mean": -1.34, "standard_error": 0.082, "cells": 127, "mean_from_the_stack_with_no_layer": -1.087}, "r2SCAN": {"vacuum_step_hafnia_less_silica_eV": -0.842, "slab_gap_eV": 3.915, "highest_filled_state_shares": {"O": 0.94, "Si": 0.04, "Hf": 0.0, "Na": 0.02, "Dy": 0.0}, "lowest_empty_state_shares": {"O": 0.47, "Si": 0.0, "Hf": 0.52, "Na": 0.0, "Dy": 0.0}, "threshold_shift_V": -0.717, "largest_force_left_eV_per_angstrom": 0.11, "dopants": {"Dy": {"effective_coordination_number": 4.27, "oxygen_bond_angstrom": 2.2, "share_of_its_oxygens_on_Si": 0.33, "share_of_its_oxygens_on_Hf": 0.78}, "Na": {"effective_coordination_number": 3.58, "oxygen_bond_angstrom": 2.304, "share_of_its_oxygens_on_Si": 0.78, "share_of_its_oxygens_on_Hf": 0.5}}, "Si_O_Si_bridges": 41, "oxygens_on_one_Si": 14, "O_O_bonds": 0}, "structure_from_the_learned_potentials": {"cell_angstrom": [10.5, 10.5, 29.0], "elements": "O O Si O O O O Si Si O O Si O O O Si O O Si Si Si O O Si O O O Si O O Si Si O O O O O Si Si O O O Si Si O O Si O O Si O O O O O O O O O Si O Si Si O O O O Si Si O O Si O Hf O Hf O Hf Hf O O Hf Hf O O O O Hf O O O O O O O Hf O Hf O Hf O Hf O O Hf O O Hf O O O Hf O Hf O O O O O Hf O O O Hf O O O O Hf Hf O Hf Hf Hf O O O Hf O O O O O Hf Na O Na O O Dy Na Dy O Na O Na Na O", "tags": "01110100010100111001001000001100110001001010111011101010000110101111011111221112112122221122211211111212211122222222111112111212122112122221122211111111111111", "positions_angstrom": [[2.293, 9.936, 7.469], [7.596, 0.662, 10.39], [5.314, 9.389, 14.008], [2.58, 5.371, 11.242], [10.026, 10.475, 7.674], [9.475, 6.447, 16.095], [7.614, 9.796, 6.365], [3.198, 8.731, 6.875], [0.568, 2.601, 8.942], [2.776, 8.588, 10.851], [9.346, 1.275, 5.577], [4.353, 8.939, 11.049], [1.461, 1.271, 8.95], [9.196, 4.045, 5.709], [6.169, 3.372, 12.705], [6.356, 6.638, 10.057], [4.549, 8.995, 12.657], [6.15, 9.936, 8.521], [1.002, 10.329, 8.369], [7.769, 3.593, 12.326], [3.392, 6.002, 7.751], [3.493, 7.612, 8.028], [8.592, 4.649, 13.114], [0.441, 7.893, 6.074], [5.853, 1.203, 6.559], [0.282, 7.858, 7.716], [1.754, 5.787, 7.818], [6.083, 5.442, 7.016], [7.789, 7.097, 10.501], [4.882, 10.483, 10.626], [0.398, 6.431, 8.526], [9.341, 2.633, 6.498], [5.712, 5.455, 11.059], [4.063, 3.355, 10.946], [2.081, 8.043, 5.803], [0.166, 2.857, 7.4], [4.703, 9.292, 6.393], [2.991, 4.288, 10.08], [6.062, 10.117, 6.905], [10.09, 9.16, 5.493], [4.096, 4.682, 13.198], [6.029, 2.026, 9.02], [4.823, 0.804, 16.178], [9.2, 10.286, 6.269], [0.677, 9.462, 9.686], [1.541, 3.696, 9.623], [1.152, 8.321, 10.741], [9.614, 5.577, 7.931], [8.588, 2.096, 12.326], [5.057, 4.282, 11.923], [9.806, 2.198, 9.87], [6.267, 6.156, 8.459], [5.081, 8.22, 15.076], [4.55, 5.86, 6.55], [1.929, 6.349, 13.727], [10.116, 6.56, 5.563], [7.469, 5.895, 6.243], [5.995, 3.833, 7.02], [8.076, 2.392, 7.478], [6.095, 0.538, 9.694], [6.848, 9.848, 13.892], [9.087, 5.544, 6.354], [8.444, 2.054, 10.684], [3.85, 4.76, 8.721], [0.231, 8.432, 12.005], [8.433, 5.934, 18.331], [5.251, 7.856, 10.298], [2.486, 5.141, 12.902], [6.465, 2.39, 7.502], [7.712, 3.517, 10.644], [0.652, 6.844, 10.049], [8.371, 5.477, 16.738], [5.986, 7.228, 18.847], [8.299, 0.263, 19.28], [4.723, 0.578, 21.497], [8.215, 1.839, 23.076], [10.141, 10.104, 19.945], [1.206, 5.665, 19.271], [2.908, 3.228, 17.943], [6.461, 2.99, 23.505], [0.721, 7.249, 18.087], [7.979, 10.427, 15.485], [9.961, 4.425, 21.974], [8.442, 3.87, 17.05], [4.722, 5.827, 21.492], [9.968, 0.549, 23.45], [1.211, 0.583, 21.493], [4.717, 7.087, 23.073], [4.612, 4.245, 17.838], [4.496, 10.386, 17.491], [9.97, 8.24, 23.503], [8.218, 8.555, 21.69], [4.72, 8.554, 21.685], [8.608, 8.483, 18.961], [10.06, 9.329, 15.476], [4.716, 1.84, 23.076], [1.232, 1.864, 17.645], [5.93, 7.401, 16.64], [4.434, 0.192, 14.666], [4.544, 5.723, 19.163], [8.963, 0.043, 17.395], [1.212, 1.84, 23.075], [2.882, 4.399, 19.798], [1.212, 3.307, 21.684], [1.214, 7.09, 23.07], [4.104, 6.884, 17.318], [2.896, 9.841, 19.798], [8.28, 3.617, 19.077], [6.471, 0.549, 23.448], [4.714, 3.301, 21.681], [2.964, 5.798, 23.436], [9.968, 9.677, 21.977], [8.21, 5.833, 21.493], [2.963, 4.42, 21.971], [8.212, 3.306, 21.686], [1.206, 5.83, 21.49], [2.887, 6.867, 19.601], [1.77, 3.713, 13.33], [1.564, 4.643, 17.591], [9.666, 8.32, 17.206], [1.065, 9.808, 17.648], [2.965, 8.237, 23.502], [6.59, 4.742, 19.868], [5.007, 0.744, 19.395], [9.965, 4.594, 19.869], [6.465, 5.798, 23.449], [6.437, 9.848, 19.886], [6.465, 8.239, 23.507], [0.336, 0.694, 16.176], [6.47, 9.673, 21.979], [8.223, 0.582, 21.495], [1.311, 0.606, 19.308], [7.679, 6.984, 19.765], [6.463, 4.424, 21.976], [6.659, 1.84, 19.075], [9.962, 2.991, 23.503], [2.965, 0.548, 23.444], [8.216, 7.087, 23.077], [2.964, 2.989, 23.501], [3.238, 1.792, 19.315], [7.566, 8.589, 16.475], [1.217, 8.557, 21.679], [9.961, 5.799, 23.445], [2.968, 9.673, 21.976], [1.202, 8.527, 13.91], [6.87, 5.734, 16.147], [8.795, 9.089, 10.677], [9.33, 2.002, 19.301], [9.258, 1.404, 15.179], [2.739, 8.392, 18.131], [10.135, 2.982, 13.78], [3.108, 2.166, 13.994], [6.407, 1.092, 16.121], [6.172, 3.491, 16.295], [1.573, 1.009, 14.684], [1.081, 5.73, 15.691], [9.389, 6.453, 12.015], [3.924, 2.196, 16.156]]}, "structure_after_r2SCAN": {"cell_angstrom": [10.5, 10.5, 29.0], "elements": "O O Si O O O O Si Si O O Si O O O Si O O Si Si Si O O Si O O O Si O O Si Si O O O O O Si Si O O O Si Si O O Si O O Si O O O O O O O O O Si O Si Si O O O O Si Si O O Si O Hf O Hf O Hf Hf O O Hf Hf O O O O Hf O O O O O O O Hf O Hf O Hf O Hf O O Hf O O Hf O O O Hf O Hf O O O O O Hf O O O Hf O O O O Hf Hf O Hf Hf Hf O O O Hf O O O O O Hf Na O Na O O Dy Na Dy O Na O Na Na O", "tags": "01110100010100111001001000001100110001001010111011101010000110101111011111221112112122221122211211111212211122222222111112111212122112122221122211111111111111", "positions_angstrom": [[2.293, 9.936, 7.469], [7.59, 0.662, 10.383], [5.611, 9.534, 13.879], [2.655, 5.432, 11.19], [10.026, 10.475, 7.674], [9.886, 6.645, 15.892], [7.614, 9.796, 6.365], [3.198, 8.731, 6.875], [0.568, 2.601, 8.942], [2.794, 8.603, 10.928], [9.346, 1.275, 5.577], [4.386, 8.946, 11.041], [1.461, 1.271, 8.95], [9.196, 4.045, 5.709], [6.196, 3.364, 12.68], [6.393, 6.684, 10.027], [4.764, 9.019, 12.61], [6.15, 9.936, 8.521], [1.002, 10.329, 8.369], [7.804, 3.577, 12.318], [3.392, 6.002, 7.751], [3.493, 7.612, 8.028], [8.615, 4.65, 13.091], [0.441, 7.893, 6.074], [5.853, 1.203, 6.559], [0.282, 7.858, 7.716], [1.754, 5.787, 7.818], [6.083, 5.442, 7.016], [7.816, 7.178, 10.467], [4.853, 10.501, 10.583], [0.398, 6.431, 8.526], [9.341, 2.633, 6.498], [5.812, 5.464, 11.0], [4.096, 3.379, 10.962], [2.081, 8.043, 5.803], [0.166, 2.857, 7.4], [4.703, 9.292, 6.393], [3.01, 4.292, 10.08], [6.062, 10.117, 6.905], [10.09, 9.16, 5.493], [4.243, 4.829, 13.138], [6.029, 2.026, 9.02], [5.217, 1.001, 15.975], [9.2, 10.286, 6.269], [0.717, 9.454, 9.683], [1.553, 3.682, 9.651], [1.17, 8.315, 10.748], [9.614, 5.577, 7.931], [8.618, 2.087, 12.313], [5.141, 4.328, 11.871], [9.808, 2.186, 9.861], [6.267, 6.156, 8.459], [5.41, 8.426, 15.015], [4.55, 5.86, 6.55], [2.161, 6.564, 13.623], [10.116, 6.56, 5.563], [7.469, 5.895, 6.243], [5.995, 3.833, 7.02], [8.076, 2.392, 7.478], [6.091, 0.541, 9.686], [7.156, 9.952, 13.694], [9.087, 5.544, 6.354], [8.447, 2.042, 10.675], [3.85, 4.76, 8.721], [0.23, 8.443, 11.997], [8.853, 6.144, 18.128], [5.237, 7.852, 10.25], [2.638, 5.29, 12.859], [6.465, 2.39, 7.502], [7.729, 3.507, 10.636], [0.678, 6.844, 10.044], [8.792, 5.67, 16.543], [6.437, 7.439, 18.674], [8.742, 0.478, 19.09], [5.174, 0.8, 21.31], [8.666, 2.062, 22.888], [10.577, 10.317, 19.758], [1.653, 5.852, 19.088], [3.352, 3.405, 17.78], [6.912, 3.213, 23.317], [1.167, 7.412, 17.876], [8.369, 10.575, 15.263], [10.412, 4.648, 21.786], [8.878, 4.066, 16.853], [5.173, 6.05, 21.304], [10.419, 0.772, 23.263], [1.663, 0.806, 21.305], [5.168, 7.31, 22.886], [5.072, 4.39, 17.677], [4.913, 10.603, 17.303], [10.422, 8.463, 23.316], [8.669, 8.778, 21.502], [5.171, 8.777, 21.497], [9.06, 8.68, 18.783], [10.425, 9.524, 15.292], [5.167, 2.062, 22.889], [1.681, 2.027, 17.462], [6.364, 7.581, 16.498], [4.786, 0.383, 14.482], [4.989, 5.905, 18.97], [9.342, 0.245, 17.196], [1.664, 2.063, 22.887], [3.325, 4.594, 19.616], [1.663, 3.53, 21.496], [1.665, 7.313, 22.882], [4.552, 7.017, 17.178], [3.332, 10.02, 19.596], [8.718, 3.817, 18.886], [6.923, 0.772, 23.26], [5.166, 3.524, 21.494], [3.416, 6.02, 23.248], [10.419, 9.9, 21.789], [8.662, 6.056, 21.305], [3.415, 4.643, 21.783], [8.664, 3.529, 21.498], [1.658, 6.053, 21.302], [3.324, 7.064, 19.421], [1.943, 3.886, 13.349], [1.993, 4.796, 17.434], [10.095, 8.509, 17.028], [1.438, 9.97, 17.459], [3.416, 8.46, 23.314], [7.033, 4.967, 19.683], [5.455, 0.953, 19.208], [10.399, 4.82, 19.682], [6.917, 6.02, 23.262], [6.883, 10.059, 19.692], [6.916, 8.462, 23.319], [0.708, 0.885, 16.01], [6.922, 9.896, 21.791], [8.674, 0.805, 21.307], [1.756, 0.777, 19.112], [8.123, 7.192, 19.58], [6.915, 4.647, 21.788], [7.087, 2.061, 18.887], [10.414, 3.214, 23.316], [3.416, 0.771, 23.256], [8.668, 7.31, 22.89], [3.415, 3.212, 23.314], [3.681, 1.981, 19.151], [7.985, 8.766, 16.291], [1.668, 8.78, 21.492], [10.413, 6.022, 23.258], [3.419, 9.896, 21.789], [1.435, 8.666, 13.786], [7.284, 5.926, 15.965], [8.817, 9.141, 10.794], [9.771, 2.215, 19.094], [9.631, 1.571, 14.997], [3.159, 8.557, 17.934], [10.346, 3.099, 13.567], [3.428, 2.369, 13.858], [6.803, 1.272, 15.883], [6.603, 3.678, 16.067], [1.947, 1.14, 14.507], [1.454, 5.858, 15.59], [9.332, 6.526, 12.096], [4.316, 2.393, 15.957]]}, "notes_on_the_results": {"known_limit": "Where our DFT code holds a lanthanide's 4f shell in the core, it uses pslibrary's PAW files with an added f projector. That projector was set by agreement with VASP, so a repeat in VASP isn't wholly independent. "}, "run_times": ["melt and quench of 2 cells with the learned potential PET-MAD, 64 runs (158 atoms): 2,603 to 5,170 s each on 4 vCPUs (AMD EPYC, Intel Xeon).", "r²SCAN relaxation in our DFT code, 127 runs (158 atoms): 119 to 779 s each on 16 vCPUs (AMD EPYC, Intel Xeon).", "HSE06 single point in our DFT code, 4 runs (158 atoms): 431 to 1,361 s each on 16 vCPUs (AMD EPYC, Intel Xeon)."]}